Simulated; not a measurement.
{"material": "amorphous Al₆₃Y₂₀Zr₁₇ oxide", "family": "amorphous high-κ oxides", "design": {"base": "Al", "second": "Y", "second_percent": 20, "third": "Zr", "third_percent": 17, "fourth": null, "fourth_percent": 0, "nitrogen": 0}, "nominal_atomic_percent": {"Al": 24.37, "O": 61.32, "Y": 7.74, "Zr": 6.58}, "method": "One cell of this glass, which learned potentials quenched from the melt and DFT then relaxed. One cell's values scatter about the glass's. Springs kept the hot anions from pairing. So fast a quench leaves more disorder than a real glass has, and the composition may really crystallise or unmix. VASP then calculated the cells in r²SCAN+rVV10 at one k-point, without spin. A cell counts as relaxed if no force is over 0.15 eV/Å. A learned potential proposes how the ions follow a strain or a field, and directions in which it slides are pinned. That can leave one cell's modulus a fifth too high. The moduli are Voigt's averages, an upper bound. Neighbours are counted within 1.32 times the cation's usual distance to its three nearest anions, and their means are over the cations. The mean bond length averages each kind of bond's median. The formation energy is from the elements' crystals and molecules, whose runs had their own cutoff and k-meshes, with no correction. The electrons' responses are plain r²SCAN's. The spectrum is of independent electrons on a finer mesh, with the empty bands raised by HSE06's shift. Tauc's line is fitted where α is 30,000 to 200,000 per cm, and no gap is given where it ends well below the cells' lowest transitions. The index is at 633 nm, from ε∞ in a finite field, with that spectrum's dispersion.", "check_against_measurements": {"summary": "Against measurements on dense films and bulk glasses of oxides and oxynitrides, this method's mean error, and its root-mean-square error in a change, were: density 1% low and 5% (45 cases); Young's modulus 18% low and 21% (29 cases); index 1% high and 3% (34 cases); dielectric constant κ 3% low and 37% (76 cases); Tauc gap 13% low and 23% (31 cases, and 1 with no value). Over amorphous materials of all sorts, they were 1% high and 2% for 50 bond lengths, and 1% high and 13% for 53 coordination numbers. No formation energy or thermal conductivity was compared.", "properties": {"density": {"bar": "met", "least_change_taken_as_resolved": "12%"}, "Young's modulus": {"bar": "missed, with an error in a change of 21% (23% among films), against a bar of 11% and 64% for predicting no change", "least_change_taken_as_resolved": "26%"}, "refractive index": {"bar": "missed, with an error in a change of 4.1% among films, against a bar of 3.5% and 19% for predicting no change", "least_change_taken_as_resolved": "7%"}, "dielectric constant κ": {"bar": "missed, with an error in a change of 37% (45% among films), against a bar of 15% and 90% for predicting no change", "least_change_taken_as_resolved": "57%"}, "Tauc gap": {"bar": "missed, with an error in a change of 23%, against a bar of 9% and 39% for predicting no change", "least_change_taken_as_resolved": "26%"}, "mean bond length": {"bar": "missed, with an error in a change of 2.7% among films, against a bar of 2% and 22% for predicting no change", "least_change_taken_as_resolved": "4%"}, "mean coordination number": {"bar": "missed, with an error in a change of 13% (15% among films), against a bar of 10% and 69% for predicting no change", "least_change_taken_as_resolved": "17%"}}}, "atoms_in_the_cell": {"Al": 24, "O": 62, "Y": 8, "Zr": 7}, "density_g_per_cm3": 4.144, "youngs_modulus_gpa": 148.667, "mean_coordination": 5.205, "mean_bond_length_angstrom": 2.001, "formation_energy_ev_per_atom": -3.446, "static_dielectric_constant": 11.96, "refractive_index": 1.852, "tauc_gap_ev": 5.682, "bulk_modulus_gpa": 124.194, "shear_modulus_gpa": 57.158, "electronic_dielectric_constant": 3.354, "hse06_gap_between_levels_at_gamma_ev": 5.55, "failures": [], "structure_from_the_learned_potential": {"cubic_cell_side_angstrom": 10.627, "positions_angstrom": {"Al": [[7.982, 2.598, 6.521], [3.932, 7.857, 5.268], [10.463, 7.07, 8.568], [4.011, 7.773, 0.455], [8.975, 10.244, 5.993], [6.842, 2.8, 1.977], [8.472, 6.1, 0.286], [0.386, 4.297, 10.198], [8.481, 3.066, 9.792], [7.976, 7.073, 6.526], [0.833, 1.732, 9.275], [3.082, 6.085, 3.12], [7.023, 7.961, 1.752], [9.471, 3.364, 3.83], [8.472, 6.597, 3.645], [0.662, 4.914, 2.797], [1.799, 1.459, 6.803], [2.461, 4.046, 5.184], [6.67, 9.179, 4.711], [1.646, 10.083, 0.194], [2.538, 10.297, 4.269], [7.826, 0.699, 3.091], [6.704, 7.822, 9.401], [0.636, 9.544, 7.868]], "O": [[2.568, 7.0, 10.095], [5.424, 8.527, 1.412], [10.538, 9.426, 6.178], [9.694, 5.176, 3.645], [7.458, 6.078, 5.1], [4.214, 6.298, 4.431], [3.874, 6.365, 1.611], [9.615, 6.471, 7.002], [5.354, 0.201, 7.131], [0.181, 0.51, 10.401], [4.143, 2.95, 1.133], [5.064, 5.215, 6.895], [8.253, 1.268, 9.837], [9.823, 7.816, 3.872], [6.41, 1.116, 1.986], [4.29, 4.653, 9.531], [6.961, 3.376, 0.318], [9.275, 3.228, 5.564], [0.226, 9.025, 1.033], [8.136, 0.905, 6.942], [3.688, 0.721, 3.38], [7.846, 8.796, 6.007], [9.224, 4.478, 10.608], [3.792, 7.755, 6.973], [1.183, 0.103, 3.227], [4.05, 3.362, 5.129], [7.354, 8.225, 3.422], [0.472, 0.744, 7.704], [8.639, 10.27, 1.816], [10.254, 3.012, 8.94], [7.909, 3.596, 8.064], [5.521, 2.664, 8.571], [1.216, 7.748, 7.654], [6.719, 0.266, 4.391], [0.887, 5.15, 1.077], [7.907, 8.063, 0.212], [0.319, 3.125, 2.938], [2.486, 2.029, 8.339], [8.265, 2.459, 2.974], [0.807, 5.362, 8.767], [1.78, 5.44, 6.064], [10.071, 6.829, 10.324], [6.527, 2.968, 5.658], [9.875, 8.889, 8.809], [2.734, 0.812, 0.584], [7.17, 9.581, 9.108], [1.371, 2.89, 5.918], [6.757, 5.944, 10.177], [1.578, 2.957, 10.522], [1.414, 6.68, 2.956], [4.92, 7.969, 9.542], [2.015, 9.766, 9.079], [4.893, 0.52, 9.85], [9.167, 0.16, 4.284], [2.797, 0.367, 5.902], [7.044, 6.834, 7.947], [2.376, 4.444, 3.424], [7.819, 6.293, 1.973], [2.423, 8.556, 4.608], [2.786, 8.913, 1.067], [6.016, 4.088, 2.952], [4.981, 9.112, 4.844]], "Y": [[3.982, 9.524, 8.206], [2.938, 6.115, 8.107], [2.172, 2.238, 2.118], [4.959, 1.234, 5.252], [10.551, 4.268, 7.05], [5.291, 4.853, 0.957], [4.639, 10.623, 1.476], [0.71, 7.437, 5.474]], "Zr": [[10.2, 9.599, 2.984], [9.012, 9.999, 10.327], [6.568, 0.814, 8.594], [3.839, 2.406, 9.831], [1.189, 7.17, 0.842], [5.662, 4.646, 4.959], [6.086, 4.707, 8.469]]}}, "structure_relaxed_by_dft": {"cubic_cell_side_angstrom": 10.62, "positions_angstrom": {"Al": [[7.975, 2.596, 6.519], [3.929, 7.856, 5.256], [10.462, 7.062, 8.564], [4.003, 7.768, 0.45], [8.976, 10.248, 5.989], [6.833, 2.799, 1.964], [8.477, 6.087, 0.285], [0.385, 4.29, 10.19], [8.475, 3.061, 9.783], [7.971, 7.075, 6.53], [0.827, 1.725, 9.267], [3.076, 6.084, 3.118], [7.027, 7.953, 1.753], [9.465, 3.358, 3.834], [8.47, 6.595, 3.652], [0.662, 4.91, 2.799], [1.782, 1.447, 6.787], [2.463, 4.037, 5.18], [6.666, 9.178, 4.713], [1.636, 10.078, 0.201], [2.54, 10.288, 4.264], [7.825, 0.705, 3.087], [6.694, 7.814, 9.401], [0.632, 9.536, 7.86]], "O": [[2.557, 6.999, 10.089], [5.426, 8.509, 1.397], [10.538, 9.419, 6.163], [9.697, 5.174, 3.667], [7.453, 6.083, 5.104], [4.211, 6.295, 4.427], [3.857, 6.362, 1.605], [9.605, 6.469, 7.003], [5.359, 0.197, 7.122], [0.175, 0.517, 10.406], [4.143, 2.949, 1.135], [5.077, 5.21, 6.884], [8.249, 1.268, 9.831], [9.814, 7.813, 3.875], [6.405, 1.112, 1.986], [4.284, 4.655, 9.521], [6.954, 3.369, 0.303], [9.274, 3.219, 5.567], [0.229, 9.019, 1.037], [8.137, 0.905, 6.944], [3.686, 0.725, 3.381], [7.845, 8.798, 6.007], [9.22, 4.465, 10.608], [3.786, 7.752, 6.958], [1.185, 0.117, 3.226], [4.052, 3.358, 5.125], [7.343, 8.213, 3.427], [0.456, 0.74, 7.697], [8.638, 10.264, 1.819], [10.245, 3.009, 8.933], [7.9, 3.592, 8.06], [5.506, 2.659, 8.564], [1.218, 7.744, 7.647], [6.73, 0.269, 4.396], [0.88, 5.142, 1.078], [7.903, 8.056, 0.209], [0.317, 3.121, 2.936], [2.477, 2.023, 8.319], [8.257, 2.466, 2.963], [0.806, 5.358, 8.761], [1.782, 5.432, 6.059], [10.064, 6.817, 10.315], [6.529, 2.969, 5.646], [9.872, 8.88, 8.809], [2.731, 0.813, 0.583], [7.16, 9.57, 9.102], [1.368, 2.881, 5.901], [6.76, 5.938, 10.176], [1.58, 2.955, 10.505], [1.409, 6.676, 2.956], [4.907, 7.95, 9.529], [1.999, 9.766, 9.077], [4.879, 0.505, 9.837], [9.174, 0.179, 4.281], [2.789, 0.346, 5.905], [7.031, 6.835, 7.945], [2.373, 4.447, 3.424], [7.853, 6.295, 1.975], [2.42, 8.544, 4.582], [2.788, 8.916, 1.069], [6.012, 4.094, 2.941], [4.975, 9.114, 4.832]], "Y": [[3.974, 9.523, 8.189], [2.945, 6.119, 8.108], [2.176, 2.233, 2.128], [4.962, 1.234, 5.245], [10.55, 4.269, 7.038], [5.275, 4.852, 0.949], [4.631, 10.608, 1.472], [0.714, 7.423, 5.472]], "Zr": [[10.2, 9.596, 2.991], [9.001, 9.993, 10.324], [6.556, 0.811, 8.599], [3.822, 2.408, 9.823], [1.19, 7.165, 0.853], [5.663, 4.649, 4.951], [6.086, 4.702, 8.465]]}}, "run_times": ["melt and quench on the learned potential PET-MAD-S 1.6 (with VASP's single points, to correct its pressure), 6 runs (98 to 101 atoms): 6,445 to 9,892 s each on 4 vCPUs (AMD EPYC).", "r²SCAN+rVV10 relaxation in VASP, 6 runs (98 to 101 atoms): 182 to 486 s each on 16 vCPUs (AMD EPYC, Intel Xeon).", "r²SCAN response to a field in VASP, 4 runs (98 to 101 atoms): 1,216 to 1,580 s each on 16 vCPUs (AMD EPYC).", "r²SCAN+rVV10 force constants in VASP, 4 runs (98 to 101 atoms): 576 to 770 s each on 16 vCPUs (AMD EPYC).", "r²SCAN+rVV10 elastic constants in VASP, 6 runs (98 to 101 atoms): 532 to 837 s each on 16 vCPUs (AMD EPYC, Intel Xeon).", "HSE06 levels in VASP, 4 runs (98 to 101 atoms): 164 to 246 s each on 16 vCPUs (AMD EPYC).", "r²SCAN optical spectrum in VASP, 4 runs (98 to 101 atoms): 543 to 967 s each on 16 vCPUs (AMD EPYC)."]}